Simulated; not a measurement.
{"material": "amorphous SiO₂/largely crystalline HfO₂ with an oxide layer of 75% Mg and 25% Ba", "family": "dipole layers between amorphous silica and largely crystalline hafnia", "design": {"dopant": "Mg", "codopant": "Ba", "share": 25}, "added_cations_1e14_per_cm2": {"Ba": 1.81, "Mg": 5.44}, "method": "Learned potentials made this structure. NEP89 quenched the two films, and PET-MAD relaxed them, and then, with every mass set to 25 u, melted the middle of the stack at 5000 K, held it at 3200 K for 4.5 ps, cooled it to 1400 K in 9 ps and then to 100 K, and relaxed it. r²SCAN at 500 eV (PAW, Γ point, dipole correction) then relaxed it for up to 12 steps, towards 0.12 eV/Å. Atoms tagged 0 stayed where the potentials put them, and those tagged 2 moved as one body. The undoped stacks' and crystalline oxides' values were calculated beforehand in the DFT code, with the same PAW files. A threshold shift is the vacuum step of a blank, which is the same stack with a layer of HfO₂, less this stack's.", "check_against_measurements": "This method missed its check: for six elements, differences between mean shifts were 0.32 V off, where 0.25 was allowed and predicting no change gives 0.44. That supports a large change's direction, and not its size. The other quantities are unchecked. No measured shift was compared for Ba.", "limits": "There is no silicon channel, gate metal or fixed charge, and the layer was put at the interface by hand. The potentials have no explicit long-range electrostatics. PET-MAD's energies favour large dipoles more than r²SCAN's do, so it probably exaggerates differences between layers. The slab's free faces can set its gap. The melt's height is fixed by an assumed volume for each oxide, which the added thickness mostly repeats.", "note": "This is one small glass. Its step scatters from glass to glass by 0.6 to 1.2 V, depending on the layer, so only the mean of many is a prediction. A state's shares are as the DFT code divides it among the atoms, and another division would give other shares.", "zero_of_the_shifts": "The blank only adds HfO₂ to HfO₂, which should shift nothing, yet its vacuum step lies 0.26 ± 0.05 V from that of the stack with no layer, for an unknown cause. So the zero of these shifts is unsure by about that much, and those from the blank were mostly more negative than the measured ones.", "threshold_shift_of_all_cells_V": {"mean": -0.705, "standard_error": 0.079, "cells": 128, "mean_from_the_stack_with_no_layer": -0.441}, "r2SCAN": {"vacuum_step_hafnia_less_silica_eV": -0.396, "slab_gap_eV": 4.345, "highest_filled_state_shares": {"Si": 0.0, "O": 0.95, "Hf": 0.04, "Mg": 0.01, "Ba": 0.0}, "lowest_empty_state_shares": {"Si": 0.13, "O": 0.52, "Hf": 0.32, "Mg": 0.02, "Ba": 0.01}, "threshold_shift_V": -1.437, "largest_force_left_eV_per_angstrom": 0.115, "dopants": {"Ba": {"effective_coordination_number": 5.86, "oxygen_bond_angstrom": 2.704, "share_of_its_oxygens_on_Si": 0.64, "share_of_its_oxygens_on_Hf": 0.45}, "Mg": {"effective_coordination_number": 3.97, "oxygen_bond_angstrom": 2.003, "share_of_its_oxygens_on_Si": 0.77, "share_of_its_oxygens_on_Hf": 0.27}}, "Si_O_Si_bridges": 40, "oxygens_on_one_Si": 16, "O_O_bonds": 0}, "structure_from_the_learned_potentials": {"cell_angstrom": [10.5, 10.5, 29.0], "elements": "Si O O O O Si O Si O O O O O O O O Si O O O O Si Si O Si Si Si Si O O O O O O O O O Si O O O Si Si O O O Si O Si Si Si Si O O Si O O O O O O O Si Si O O Si Si O Si O O Hf O O O Hf O O Hf O Hf Hf Hf O O O Hf Hf Hf O O O O O O O O O O O Hf O Hf Hf O O O Hf Hf O Hf O Hf O O O O O Hf Hf O O O O O Hf O O O O Hf Hf O Hf O O O O O O O Hf Hf Mg Mg O O Ba Mg O O O Ba O Mg Mg Mg O O", "tags": "1111100110011010000000000111011101111111110010011001101101101011000000012121111111212112121212121221222211211111112122222122211122122111222212221111111111111111", "positions_angstrom": [[2.638, 10.009, 11.416], [3.959, 3.481, 11.996], [1.746, 10.265, 12.771], [2.611, 8.369, 11.105], [3.805, 0.117, 10.386], [8.188, 0.898, 7.069], [1.486, 5.811, 5.42], [5.335, 3.334, 12.703], [2.504, 6.286, 12.408], [5.612, 6.841, 7.416], [10.018, 4.666, 8.679], [9.069, 3.278, 11.148], [9.384, 1.323, 14.731], [2.063, 1.444, 8.04], [8.727, 8.935, 10.628], [3.98, 1.221, 6.091], [5.26, 0.381, 6.662], [0.76, 6.857, 7.735], [5.217, 0.581, 8.263], [10.128, 4.132, 6.173], [8.543, 2.496, 7.396], [6.962, 6.324, 8.215], [1.515, 7.2, 6.329], [6.756, 0.891, 6.257], [4.861, 9.972, 9.371], [1.716, 7.002, 11.21], [10.356, 3.084, 10.289], [4.916, 0.567, 13.511], [9.312, 0.175, 6.095], [2.245, 3.729, 14.283], [6.468, 4.388, 12.091], [5.53, 6.892, 11.947], [3.102, 7.544, 6.543], [0.123, 7.292, 11.385], [3.594, 1.381, 14.173], [1.237, 3.492, 10.843], [6.265, 9.477, 10.021], [8.906, 2.814, 15.125], [1.344, 0.033, 10.376], [10.304, 1.773, 9.338], [8.168, 6.347, 11.677], [3.531, 2.864, 14.894], [1.259, 4.335, 6.133], [4.125, 8.691, 8.678], [1.674, 5.977, 9.904], [7.865, 5.227, 7.35], [2.407, 1.551, 6.41], [9.074, 8.494, 13.135], [4.846, 9.361, 15.866], [0.943, 5.465, 8.556], [9.067, 4.085, 7.428], [7.709, 9.153, 9.375], [6.563, 5.664, 9.672], [0.387, 9.993, 7.959], [9.111, 7.75, 11.743], [5.643, 10.409, 14.817], [1.448, 0.438, 5.714], [5.829, 1.739, 12.798], [0.126, 5.064, 13.549], [7.754, 7.709, 8.648], [8.126, 3.754, 14.081], [8.077, 10.421, 8.414], [6.534, 5.877, 11.319], [0.88, 4.549, 14.874], [0.643, 8.482, 5.776], [5.111, 9.277, 6.338], [0.287, 9.986, 6.336], [4.492, 8.036, 7.221], [2.027, 2.975, 5.676], [0.948, 0.635, 8.96], [1.867, 4.512, 7.636], [10.364, 3.473, 15.614], [8.416, 9.714, 22.042], [0.906, 4.303, 17.93], [4.535, 9.708, 23.528], [5.901, 2.809, 19.735], [10.184, 0.891, 19.457], [5.971, 9.558, 19.639], [8.673, 9.706, 19.914], [1.923, 6.121, 17.885], [7.748, 2.762, 16.267], [4.524, 8.004, 19.432], [0.582, 0.953, 23.138], [1.948, 9.48, 17.673], [7.301, 0.966, 21.758], [8.671, 6.241, 19.904], [6.277, 1.001, 18.012], [5.833, 0.96, 23.152], [7.515, 6.065, 17.954], [3.173, 6.199, 22.047], [3.448, 9.853, 19.734], [1.726, 9.701, 23.566], [6.174, 4.364, 17.75], [4.536, 6.202, 23.529], [3.491, 6.263, 19.999], [1.728, 6.198, 23.566], [8.944, 0.707, 17.804], [6.981, 6.214, 23.58], [1.731, 2.699, 23.565], [0.707, 6.194, 19.56], [4.586, 4.458, 21.564], [0.584, 7.951, 23.143], [4.582, 0.956, 21.566], [0.583, 4.451, 23.142], [2.186, 2.819, 18.174], [3.653, 10.177, 16.678], [4.539, 2.71, 23.521], [8.675, 2.581, 19.884], [7.396, 2.737, 18.277], [9.974, 7.905, 19.396], [8.706, 4.436, 18.097], [4.91, 0.931, 19.533], [3.394, 4.628, 18.072], [10.107, 4.41, 19.5], [9.828, 0.965, 21.555], [3.426, 2.443, 19.725], [9.833, 7.959, 21.559], [4.586, 7.95, 21.57], [9.786, 9.714, 23.513], [5.832, 4.461, 23.154], [8.419, 6.214, 22.047], [1.36, 5.748, 15.867], [7.304, 7.962, 21.762], [6.982, 2.712, 23.574], [6.978, 9.712, 23.571], [8.474, 7.984, 17.912], [4.857, 4.637, 19.375], [5.968, 8.842, 16.942], [2.055, 0.951, 21.75], [9.787, 6.209, 23.52], [0.709, 2.644, 19.749], [8.417, 2.715, 22.043], [3.172, 9.702, 22.049], [0.703, 9.613, 19.419], [7.378, 9.756, 18.213], [3.213, 7.794, 17.904], [9.83, 4.462, 21.558], [2.059, 7.949, 21.757], [7.303, 4.468, 21.763], [2.055, 4.45, 21.752], [1.177, 1.042, 17.797], [9.789, 2.71, 23.515], [5.834, 7.958, 23.156], [3.171, 2.702, 22.044], [4.078, 7.719, 12.899], [2.292, 4.334, 12.244], [4.212, 9.881, 12.652], [5.882, 6.483, 19.135], [9.758, 0.426, 12.384], [6.699, 4.341, 15.491], [7.522, 6.048, 16.016], [1.019, 9.737, 15.854], [3.241, 2.622, 16.43], [9.736, 7.445, 15.354], [3.96, 8.409, 14.86], [10.353, 0.741, 16.299], [8.94, 4.597, 12.58], [2.502, 9.991, 14.569], [4.992, 3.624, 14.427], [0.664, 7.802, 17.646]]}, "structure_after_r2SCAN": {"cell_angstrom": [10.5, 10.5, 29.0], "elements": "Si O O O O Si O Si O O O O O O O O Si O O O O Si Si O Si Si Si Si O O O O O O O O O Si O O O Si Si O O O Si O Si Si Si Si O O Si O O O O O O O Si Si O O Si Si O Si O O Hf O O O Hf O O Hf O Hf Hf Hf O O O Hf Hf Hf O O O O O O O O O O O Hf O Hf Hf O O O Hf Hf O Hf O Hf O O O O O Hf Hf O O O O O Hf O O O O Hf Hf O Hf O O O O O O O Hf Hf Mg Mg O O Ba Mg O O O Ba O Mg Mg Mg O O", "tags": "1111100110011010000000000111011101111111110010011001101101101011000000012121111111212112121212121221222211211111112122222122211122122111222212221111111111111111", "positions_angstrom": [[2.618, 9.902, 11.329], [4.07, 3.537, 11.694], [1.694, 10.043, 12.667], [2.59, 8.305, 10.907], [3.788, 0.115, 10.369], [8.188, 0.898, 7.069], [1.486, 5.811, 5.42], [5.351, 3.244, 12.522], [2.473, 6.293, 12.39], [5.612, 6.841, 7.416], [10.018, 4.666, 8.679], [8.994, 3.29, 10.995], [9.531, 0.944, 14.61], [2.063, 1.444, 8.04], [8.722, 8.911, 10.605], [3.98, 1.221, 6.091], [5.26, 0.381, 6.662], [0.76, 6.857, 7.735], [5.217, 0.581, 8.263], [10.128, 4.132, 6.173], [8.543, 2.496, 7.396], [6.962, 6.324, 8.215], [1.515, 7.2, 6.329], [6.756, 0.891, 6.257], [4.861, 9.972, 9.371], [1.69, 6.986, 11.172], [10.312, 3.093, 10.204], [4.863, 0.483, 13.328], [9.312, 0.175, 6.095], [2.181, 3.623, 13.94], [6.534, 4.343, 12.069], [5.503, 6.816, 11.896], [3.102, 7.544, 6.543], [0.102, 7.271, 11.314], [3.48, 1.28, 13.802], [1.2, 3.433, 10.78], [6.261, 9.468, 10.019], [8.976, 2.423, 14.947], [1.344, 0.029, 10.355], [10.284, 1.752, 9.293], [8.152, 6.317, 11.618], [3.407, 2.715, 14.597], [1.259, 4.335, 6.133], [4.125, 8.691, 8.678], [1.685, 5.9, 9.915], [7.865, 5.227, 7.35], [2.407, 1.551, 6.41], [9.053, 8.441, 13.099], [4.948, 9.34, 15.811], [0.943, 5.465, 8.556], [9.067, 4.085, 7.428], [7.705, 9.152, 9.366], [6.551, 5.627, 9.638], [0.387, 9.993, 7.959], [9.093, 7.706, 11.71], [5.54, 10.49, 14.724], [1.448, 0.438, 5.714], [5.77, 1.624, 12.557], [-0.048, 5.031, 13.493], [7.754, 7.709, 8.648], [8.14, 3.229, 13.84], [8.077, 10.421, 8.414], [6.541, 5.831, 11.279], [0.827, 4.363, 14.669], [0.643, 8.482, 5.776], [5.111, 9.277, 6.338], [0.287, 9.986, 6.336], [4.492, 8.036, 7.221], [2.027, 2.975, 5.676], [0.948, 0.635, 8.96], [1.867, 4.512, 7.636], [10.393, 3.194, 15.354], [8.425, 9.239, 21.791], [0.927, 3.944, 17.715], [4.544, 9.232, 23.278], [5.884, 2.343, 19.453], [10.229, 0.484, 19.25], [5.966, 9.062, 19.286], [8.701, 9.248, 19.679], [1.99, 5.728, 17.747], [7.815, 2.326, 16.071], [4.563, 7.52, 19.233], [0.59, 0.478, 22.888], [2.055, 9.075, 17.623], [7.31, 0.49, 21.508], [8.687, 5.791, 19.651], [6.396, 0.561, 17.801], [5.842, 0.485, 22.902], [7.554, 5.625, 17.711], [3.182, 5.724, 21.797], [3.421, 9.324, 19.575], [1.735, 9.226, 23.316], [6.199, 3.925, 17.477], [4.544, 5.727, 23.279], [3.467, 5.781, 19.717], [1.737, 5.723, 23.316], [9.051, 0.224, 17.564], [6.99, 5.739, 23.33], [1.739, 2.224, 23.315], [0.729, 5.781, 19.387], [4.594, 3.983, 21.314], [0.592, 7.476, 22.893], [4.59, 0.48, 21.316], [0.591, 3.976, 22.892], [2.178, 2.436, 17.944], [3.995, 10.02, 17.028], [4.547, 2.235, 23.271], [8.697, 2.113, 19.641], [7.412, 2.311, 18.068], [10.001, 7.48, 19.186], [8.73, 3.997, 17.863], [4.868, 0.412, 19.161], [3.44, 4.176, 17.793], [10.123, 4.01, 19.27], [9.837, 0.49, 21.304], [3.434, 1.982, 19.447], [9.842, 7.484, 21.309], [4.594, 7.475, 21.319], [9.794, 9.239, 23.262], [5.841, 3.986, 22.904], [8.428, 5.739, 21.797], [1.403, 5.455, 15.714], [7.312, 7.487, 21.511], [6.99, 2.237, 23.324], [6.987, 9.237, 23.321], [8.531, 7.526, 17.674], [4.872, 4.154, 19.114], [6.23, 8.611, 16.483], [2.064, 0.476, 21.5], [9.796, 5.734, 23.27], [0.727, 2.255, 19.522], [8.426, 2.24, 21.793], [3.18, 9.226, 21.799], [0.74, 9.196, 19.257], [7.48, 9.333, 17.955], [3.32, 7.387, 17.648], [9.839, 3.987, 21.308], [2.068, 7.474, 21.507], [7.312, 3.992, 21.513], [2.064, 3.975, 21.502], [1.244, 0.625, 17.653], [9.798, 2.235, 23.264], [5.843, 7.483, 22.906], [3.18, 2.227, 21.794], [4.106, 7.633, 12.9], [2.399, 4.341, 11.983], [4.202, 9.709, 12.549], [5.893, 6.015, 18.87], [9.743, 0.378, 12.213], [6.724, 3.894, 15.343], [7.602, 5.6, 15.773], [1.225, 9.379, 15.758], [3.026, 2.32, 16.073], [9.787, 7.201, 15.21], [3.949, 8.458, 14.855], [10.464, 0.298, 16.146], [8.8, 4.461, 12.539], [2.491, 9.789, 14.376], [4.916, 3.441, 14.221], [0.754, 7.421, 17.502]]}, "run_times": ["melt and quench of 2 cells with the learned potential PET-MAD, 64 runs (160 atoms): 1,922 to 4,741 s each on 4 vCPUs (AMD EPYC, Intel Xeon).", "r²SCAN relaxation, 128 runs (160 atoms): 96 to 1,049 s each on 16 vCPUs (AMD EPYC, Intel Xeon).", "HSE06 single point, 4 runs (160 atoms): 416 to 700 s each on 16 vCPUs (AMD EPYC, Intel Xeon)."]}